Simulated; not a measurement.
{"formula": "LiVH4P4O14", "space_group": "P-1", "property": "effective masses", "method": {"name": "r²SCAN+U+rVV10 without spin–orbit coupling or phonons, as the bare bands' conductivity masses, averaged over each edge's carriers at 300 K", "program": "The DFT code and BoltzTraP2 26.3.1"}, "notes": ["A carrier's mass is the harmonic mean over directions.", "The distance to the next band is the least at one k-point, among the states within 0.1 eV of the edge.", "The moments are held in their order, which a real crystal may have lost at 300 K. Another order, even of nearly the same energy, can halve or double a heavy mass.", "Values are capped at 50 mₑ. A heavier mass is only rough, and the interpolation's noise can make it far too light.", "These masses can depend strongly on the U, and with the same U two codes differed by a quarter in one of our tests. Real carriers in such a crystal may hop as small polarons, which are left out.", "The remaining notes are on the crystal's structure and ground state.", "In our tests on oxides, the gap in r²SCAN with a U missed measured ones by 0.5 eV on average, and was about as often too wide as too narrow.", "r²SCAN+U+rVV10 can choose the wrong magnetic order, or give one to a crystal that really has none."], "caution": "Some of these results are doubtful; see the notes after them.", "values": {"electron_mass_mₑ": "over 50", "electron_masses_by_direction_mₑ": {"at 18° from the normal to the ab plane": "over 50", "at 2° from a": "over 50", "at 17° from the normal to the ac plane": "over 50"}, "electron_mass_within_layers_mₑ": "over 50", "electron_density_of_states_mass_mₑ": 22, "effective_density_of_conduction_states_at_300_K_per_cm3": 2.6e+21, "distance_to_the_next_conduction_band_of_its_spin_eV": 1.23, "hole_mass_mₑ": "over 50", "hole_masses_by_direction_mₑ": {"at 2° from a": 21, "at 12° from the normal to the ab plane": "over 50", "at 13° from the normal to the ac plane": "over 50"}, "hole_mass_within_layers_mₑ": 42, "hole_density_of_states_mass_mₑ": 20, "effective_density_of_valence_states_at_300_K_per_cm3": 2.2e+21, "distance_to_the_next_valence_band_of_its_spin_eV": 0.17}, "structure": {"cell": {"a": 5.303, "b": 6.994, "c": 7.504, "alpha": 87.26, "beta": 80.33, "gamma": 65.51}, "sites": [["Li", "1a", 0, 0, 0], ["V", "1c", 0, 0.5, 0], ["H", "2i", 0.0415, 0.8189, 0.445], ["H", "2i", 0.3334, 0.0585, 0.6735], ["P", "2i", 0.3332, 0.2468, 0.3174], ["P", "2i", 0.3647, 0.6577, 0.226], ["O", "2i", 0.1246, 0.2922, 0.1891], ["O", "2i", 0.1692, 0.695, 0.0887], ["O", "2i", 0.2254, 0.2159, 0.5085], ["O", "2i", 0.2249, 0.8233, 0.3827], ["O", "2i", 0.3585, 0.3365, 0.848], ["O", "2i", 0.4254, 0.4366, 0.3155], ["O", "2i", 0.3818, 0.9395, 0.7597]], "relaxed_in": "r²SCAN+U+rVV10 (U = 1 eV on V)", "starting_structure": "a calculated one from the Materials Project"}, "ground_state": {"method": "r²SCAN+U+rVV10", "program": "dft", "energy_above_hull_meV_per_atom": 13, "magnetic_order": "antiferromagnetic"}, "notes_on_the_results": {"notes": ["Electrons: 340 mₑ at 18° from the normal to the ab plane, 400 at 2° from a and 1800 at 17° from the normal to the ac plane, with a harmonic mean of 500. Within the layers the mass runs from 400 mₑ along a to 1300 at 2° from the normal to the ac plane, with a harmonic mean of 610. Their density-of-states mass, with all bands and valleys, is 22.1 mₑ. At the edge's own wavevector, the next band of its spin lies 1.23 eV higher. Among the states within 0.1 eV of the edge, that vertical distance is no smaller.", "Holes: 21.4 mₑ at 2° from a, 580 at 12° from the normal to the ab plane and 2000 at 13° from the normal to the ac plane, with a harmonic mean of 61. Within the layers the mass runs from 21.4 mₑ along a to 1800 normal to the ac plane, with a harmonic mean of 42.3, or 30.0 with the heavier counted as 50. Their density-of-states mass, with all bands and valleys, is 20.0 mₑ. At the edge's own wavevector, the next band of its spin lies 0.21 eV lower. Among the states within 0.1 eV of the edge, that vertical distance falls to about 0.17 eV.", "The gap of these bands, 1.94 eV, is well under HSE06's, 3.60, but HSE06 can overstate the gaps of such compounds, so either may be the nearer.", "The magnetic cell is twice as large as the crystal's primitive cell. That folds the bands, so the next band can be the same one, brought from another wavevector.", "The remaining notes are on the crystal's structure and ground state.", "The crystal's relaxation moved far from the starting structure."], "on_the_method": {"known_error": "We have no test on magnets or on bands as narrow as its electrons' and holes', whose masses depend strongly on the functional and the U, and whose real carriers often hop as small polarons."}}, "run_times": {"this_property": ["r²SCAN+U+rVV10 single point with band energies, 4 runs (48 atoms, 96 k-points, spin-polarised): from 65 s (bands at 40 k-points) to 3.7 min (bands at 320 k-points) on 16 vCPUs, summing to 10 min.", "BoltzTraP2, band interpolation and Boltzmann transport (48 atoms, 6 bands, 61 irreducible k-points): 4 s on 4 vCPUs (AMD EPYC).", "Together these used 2.7 vCPU-hours."]}}